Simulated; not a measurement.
{"formula": "Ba2SrSi6O12N2", "space_group": "P-3", "property": "spin–orbit splittings at the band edges", "method": {"name": "r²SCAN with spin–orbit coupling", "program": "dft", "known_error": "In our tests on 11 semiconductors with no atom heavier than tellurium, r²SCAN's split-off energies were typically 5% under the measured ones (in Carrier and Wei, arXiv:cond-mat/0403409), while its gaps are usually too narrow, and its spin splittings have had only one test against measurement (Sakano et al., arXiv:1205.3005)."}, "notes": ["The bands, and so the gap, were made self-consistent with spin–orbit coupling, with no atom moved.", "The crystal has an inversion, which with time reversal keeps every level twofold, so no band's spins are split.", "The remaining notes are on the crystal's structure and ground state.", "The gap in r²SCAN is typically 20 to 30% too narrow, by our tests."], "values": {"r²SCAN_gap_without_the_coupling_eV": 5.31, "r²SCAN_gap_with_the_coupling_eV": 5.31, "valence_top_at": "A", "conduction_bottom_at": "Γ", "valence_spin_splitting_meV": 0, "valence_spin_splitting_coefficient_α_eV_Å": 0, "conduction_spin_splitting_meV": 0, "conduction_spin_splitting_coefficient_α_eV_Å": 0}, "structure": {"cell": {"a": 7.452, "c": 6.468}, "sites": [["Ba", "2d", "1/3", "2/3", 0.1065], ["Sr", "1a", 0, 0, 0], ["Si", "6g", 0.172, 0.4029, 0.6171], ["O", "6g", 0.0203, 0.324, 0.412], ["O", "6g", 0.0579, 0.3436, 0.8343], ["N", "2d", "1/3", "2/3", 0.5844]], "relaxed_in": "r²SCAN", "starting_structure": "a calculated one from the Open Quantum Materials Database"}, "ground_state": {"method": "r²SCAN", "program": "dft", "energy_above_hull_meV_per_atom": 0, "magnetic_order": "none"}, "notes_on_the_results": {"notes": ["Without the coupling, neither edge is a threefold level that lies clear of the other bands, so no split-off energy is given."]}, "run_times": {"this_property": ["r²SCAN+SOC single point with band energies (23 atoms, 36 k-points, with a search for the band edges over many further k-points): 9 s on 16 vCPUs (AMD EPYC)."]}}